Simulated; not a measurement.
{"formula": "NiO", "space_group": "Fm-3m", "property": "relaxed structure and ground state", "method": {"name": "optB86b-vdW", "program": "VASP 6.6.1", "in_general": "The crystal is relaxed with density functional theory in VASP, a plane-wave PAW code, using optB86b-vdW, a nonlocal van der Waals functional, with spin. DFT starts from a learned potential's guess (PET-MAD or PET-OMat) where that lies near the starting structure, and from the starting structure too where the guess goes far. A few collinear magnetic orders are tried wherever a moment survives, and the relaxation keeps the starting symmetry unless such an order lowers it. All this is at 0 K, for perfectly ordered crystals, without zero-point energy, spin–orbit coupling or a Hubbard U. VASP gives the energies, forces and stresses, and our own optimiser moves the atoms and the cell, with the stress corrected for the finite cutoff.", "caveats": ["This functional's exchange is a GGA's, which makes a magnetic insulator's gap far too narrow, or closes it. In our test rev-vdW-DF2 gave NiCl₂ 1.0 eV, where HSE06 gave 4.2."]}, "notes": ["This functional's exchange is a GGA's, which makes a magnetic insulator's gap far too narrow, or closes it. In our test rev-vdW-DF2 gave NiCl₂ 1.0 eV, where HSE06 gave 4.2."], "structure": {"cell": {"a": 4.158}, "sites": [["Ni", "4a", 0, 0, 0], ["O", "4b", 0.5, 0.5, 0.5]], "relaxed_in": "optB86b-vdW", "starting_structure": "a measured one from the Crystallography Open Database", "before_relaxation": {"space_group": "Fm-3m", "cell": {"a": 4.177}, "sites": [["Ni", "4a", 0, 0, 0], ["O", "4b", 0.5, 0.5, 0.5]]}}, "values": {"volume_Å3_per_atom": 8.98, "density_g_per_cm3": 6.9, "formation_energy_eV_per_atom": -0.76, "band_gap_eV": 0.82, "least_direct_gap_eV": 1.03, "magnetic_order": "antiferromagnetic", "net_spin_moment_μB_per_formula_unit": 0.0, "largest_atomic_spin_moment_μB": 1.32}, "measured": ["Measured at an unlisted temperature: a = 4.177 Å (Malingowski et al., Inorganic Chemistry, 2012; COD 4329325). The relaxed volume is 1.4% smaller."], "notes_on_the_results": {"notes": ["Relaxed NiO: space group Fm-3m, 2 atoms in the primitive cell, 8.98 Å³ per atom, 6.90 g/cm³", "Neighbours: Ni has 6 O at 2.08 Å [NiO₆ octahedron]. O has 6 Ni at 2.08 Å. The shortest Ni–Ni distance is 2.94 Å.", "Formation energy: −0.760 eV per atom, from ferromagnetic fcc Ni (space group Fm-3m) and O₂ molecules.", "Magnetism: antiferromagnetic, with no net moment. Spins are opposed in half of the Ni–Ni pairs at 2.94 Å and in all at 4.16 Å. The spins form alternating (111) layers, 2.4 Å apart. The pairs that O bridges at over 140° are Ni–O–Ni at 4.16 Å (180°), all opposed. The moments within atomic spheres, whose radii are about 0.4 of each atom's shortest bond and so grow with it, are Ni ±1.32 μB.", "This is the lowest state found from seven collinear starts. On the structure relaxed from parallel spins, rougher runs with fewer k-points give the states these energies in meV per Ni, by the share of Ni–Ni pairs that are opposed: this order (half at 2.95 Å and all at 4.17 Å), −270; 1/4 at 2.95 Å and half at 4.17 Å, −154; 1/3 at 2.95 Å and 1/3 at 4.17 Å, −86; 2/3 at 2.95 Å and 1/3 at 4.17 Å, −62; parallel, 0. With each relaxed and with the full k-points, this state lies 266 meV per Ni below parallel spins. The list leaves out further states, from +32 up. In the list, the states at −86, −62 and 0 are metals.", "This order strains the crystal by up to 0.5%, which is averaged out in the structure above.", "Band gap (optB86b-vdW): 0.82 eV, indirect. The least direct gap is 1.03 eV. That is in the zone of the magnetic cell, which is twice as large as the crystal's primitive cell and folds its bands."]}, "run_times": {"this_calculation": ["VASP, optB86b-vdW single point, 11 runs: from 10 s (2 atoms, 9×9×9 k-mesh, light settings) to 2.1 min (2 atoms, 6×6×6 k-mesh, spin-polarised, light settings) on 16 vCPUs, summing to 8.2 min.", "The learned potential PET-OMat, finite-difference Hessian to precondition DFT's relaxation, 4 runs: from 5 s (2 atoms) to 11 s (4 atoms) on 4 vCPUs, summing to 31 s.", "VASP, optB86b-vdW relaxation, 4 runs (spin-polarised, 3 steps): from 67 s (4 atoms, 256 k-points) to 2.2 min (4 atoms, 500 k-points) on 16 vCPUs, summing to 5.9 min.", "VASP, optB86b-vdW single point with band energies (4 atoms, 500 k-points, bands at 347 k-points, spin-polarised): 2.1 min on 16 vCPUs (AMD EPYC).", "Together these used 4.3 vCPU-hours."]}}